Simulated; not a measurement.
{"formula": "La2Ru3Si", "space_group": "R-3m", "property": "electric field gradients and quadrupole couplings", "method": {"name": "r²SCAN", "program": "dft", "known_error": "In our tests on 74 crystals, 83 quadrupole couplings of various elements lay typically 10% from the measured ones, and within 25% four times in five, though small ones can be far off."}, "notes": ["The gradients are for atoms at rest. Vzz is the tensor's principal value of largest size. A coupling is the size of eQVzz/h, for the isotope's tabulated quadrupole moment Q (Stone, IAEA, INDC(NDS)-0833, 2021)."], "caution": "Some of these results are doubtful; see the notes after them.", "values": {"sites": {"La": {"Vzz_1e21_V_per_m2": 11.7, "asymmetry": 0.0, "Vzz_axis": "along c (towards a neighbouring La)", "isotope": "139La", "quadrupole_coupling_size_MHz": 58.4, "highest_NQR_line_MHz": 12.5}, "Ru": {"Vzz_1e21_V_per_m2": -10.4, "asymmetry": 0.77, "isotope": "101Ru", "quadrupole_coupling_size_MHz": 116, "highest_NQR_line_MHz": 31.9}, "Si": {"Vzz_1e21_V_per_m2": -2.9, "asymmetry": 0.0}}}, "structure": {"cell": {"a": 5.706, "c": 11.772}, "sites": [["La", "6c", 0, 0, 0.3666], ["Ru", "9d", 0.5, 0, 0.5], ["Si", "3a", 0, 0, 0]], "relaxed_in": "r²SCAN", "starting_structure": "a calculated one from the Alexandria database"}, "ground_state": {"method": "r²SCAN", "program": "dft", "energy_above_hull_meV_per_atom": 76, "magnetic_order": "none"}, "notes_on_the_results": {"notes": ["At Ru and Si, a coarser mesh of k-points may change the gradient by up to a quarter, or by 0.04 × 10²¹ V/m² where it is small."]}, "run_times": {"this_property": ["r²SCAN single point with electric field gradients (6 atoms, 16×16×16 k-mesh): 14 s on 16 vCPUs (AMD EPYC).", "r²SCAN single point with electric field gradients (6 atoms, 13×13×13 k-mesh): 30 s on 4 vCPUs (AMD EPYC).", "Together these used 5.7 vCPU-minutes."]}}